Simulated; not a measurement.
{"formula": "HfTi3Ni2", "space_group": "Cmcm", "property": "Bader charges", "method": {"name": "r²SCAN, with Bader's analysis of the density", "program": "our DFT code", "known_error": "In our tests on over 100 crystals, our DFT code's and VASP's mean charges of an element differed by 0.01 e in the median, and by about 0.3 e at most, in perchlorates, where our DFT code's match a calculation with all the electrons."}, "notes": ["Sites are numbered by element in the order of the structure's list, and are given only where an element's atoms differ by 0.05 e or more.", "A Bader charge is not an oxidation state: in a salt it's usually smaller, and in an alloy it also counts how the atoms share the space.", "Our own script averages the atoms' charges, and gives any maximum of the density on a bond between two like atoms of a non-metal or metalloid to those atoms.", "Electrons between the atoms, as in an electride, count as an atom's unless the density has a maximum there.", "The values leave out spin–orbit coupling."], "caution": "The crystal's structure or ground state is in some doubt; see the notes after the results.", "structure": {"cell": {"a": 9.079, "b": 8.226, "c": 4.982}, "sites": [["Hf", "4c", 0, 0.0937, 0.25], ["Ti", "4c", 0, 0.4298, 0.25], ["Ti", "8g", 0.1551, 0.7539, 0.25], ["Ni", "8e", 0.2566, 0, 0]], "relaxed_in": "r²SCAN", "starting_structure": "a calculated one from the Alexandria database"}, "values": {"mean_charges_e": {"Hf": 0.55, "Ti": 0.87, "Ni": -1.59}, "charges_of_unlike_sites_e": {"Ti1": 0.75, "Ti2": 0.94}, "mean_basin_volumes_Å3": {"Hf": 18.4, "Ti": 13.0, "Ni": 17.8}}, "ground_state": {"method": "r²SCAN", "program": "our DFT code", "energy_above_hull_meV_per_atom": 35, "magnetic_order": "ferrimagnetic"}, "notes_on_the_results": {"notes": ["The remaining notes are on the crystal's structure and ground state.", "DFT often gives a metal weak moments that the real one lacks, so this one's may not be real."]}, "run_times": {"this_property": ["Our DFT code, r²SCAN single point with Bader charges (12 atoms, 500 k-points, spin-polarised): 69 s on 16 vCPUs (Intel Xeon)."]}}